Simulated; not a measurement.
{"series": "S in place of an atom near conductors' faces", "what_changes": "the face and the site", "about": "These values are gathered from the members' own records, and the series may have further members that aren't given here. A pair of members is compared in the methods that have both. The methods disagree on it if two put it in opposite orders, each by more than any stated margin, and it's otherwise too close to tell if one is within that margin. Signs are counted likewise. A percentage is null where the mean size is within the margin. Agreement between methods doesn't show that they're right.", "quantities": [{"quantity": "the formation energy at the inner site, in eV", "methods_and_checks": ["Plane-wave PAW DFT in VASP 6.6.1, with its usual datasets at 450 eV. rev-vdW-DF2 made the structures, from the proposals of the learned potential PET-MAD. RPBE, BEEF-vdW and r²SCAN+rVV10 are single points on those, with all lengths scaled to each one's own lattice. The face is an ideal one, in a small cell with no other defect, and energies are electronic unless they say otherwise. The outer site is that element's outermost, and the inner one the deepest that was calculated on the same sublattice, each with its depth under the face's outermost atoms. B, C, N, O, P, S, the halogens, Ga, As, In and Sb are counted from their hydrides less H2, H from H2, Mn from its free atom, and the rest from their solids. Our check against measurements, mostly quoted ones, had only lone atoms in pure metals, with no halogen and only two on a lattice site. It added the interstitials' zero-point energies. For the deepest H's energy against the enthalpy of solution in the bulk, in 14 cases (H), rev-vdW-DF2 was off by a mean 0.11 eV (24% of their mean size), and by 21% in the changes between them, which met our mark. The first figure is 42% in RPBE, 52% in BEEF-vdW and 23% in r²SCAN+rVV10. For the face's state against the deepest, beside the enthalpy of segregation, in 15 cases (C, S, Si and H), rev-vdW-DF2 was off by a mean 0.29 eV (23% of their mean size), and by 56% in the changes between them, which missed our mark. The first figure is 25% in RPBE, 25% in BEEF-vdW and 30% in r²SCAN+rVV10. Those on a lattice site were off by 0.70 eV (50%) and 0.75 eV (79%), against measurements that we had marked beforehand as weak."], "members": [{"member": "Al at 0.0 and 4.1 Å in CoAl(110)", "rev-vdW-DF2": 2.17, "RPBE": 2.86, "BEEF-vdW": 2.63, "r²SCAN+rVV10": 2.82}, {"member": "Al at 0.0 and 4.2 Å in NiAl(110)", "note": "At 0.0 Å the guest lies 1.1 Å off the site, beside or over the vacancy, rather than in it.", "rev-vdW-DF2": 2.26, "RPBE": 2.84, "BEEF-vdW": 2.57, "r²SCAN+rVV10": 2.81}, {"member": "Al at 0.0 and 4.3 Å in RhAl(110)", "note": "At 0.0 Å the guest lies 1.3 Å off the site, beside or over the vacancy, rather than in it.", "rev-vdW-DF2": 3.65, "RPBE": 4.22, "BEEF-vdW": 3.93, "r²SCAN+rVV10": 4.34}, {"member": "Al at 0.0 and 4.4 Å in IrAl(110)", "note": "At 0.0 Å the guest lies 1.4 Å off the site, beside or over the vacancy, rather than in it.", "rev-vdW-DF2": 4.07, "RPBE": 4.65, "BEEF-vdW": 4.38, "r²SCAN+rVV10": 4.86}, {"member": "Al at 0.0 and 4.7 Å in Al(111)", "note": "At 0.0 Å the guest lies 2.4 Å off the site, beside or over the vacancy, rather than in it. The state at 0.0 Å isn't the lowest that was found. A structure with the guest over 2.4 Å from the site lies 0.25 eV lower, in rev-vdW-DF2 on the structures' mesh, and such structures weren't sought for themselves.", "BEEF-vdW": 0.6}, {"member": "Al at 0.0 and 4.7 Å in θ-CuAl₂(001)", "note": "At 4.7 Å the guest lies 1.0 Å off the site, beside or over the vacancy, rather than in it. The state at 0.0 Å isn't the lowest that was found. A structure with the guest over 2.4 Å from the site lies 0.71 eV lower, in rev-vdW-DF2 on the structures' mesh, and such structures weren't sought for themselves. The state at 2.3 Å isn't the lowest that was found. A structure with the guest over 2.4 Å from the site lies 1.25 eV lower, in rev-vdW-DF2 on the structures' mesh, and such structures weren't sought for themselves."}, {"member": "Al at 0.0 and 4.9 Å in Al₃Sc(111)", "note": "The state at 0.0 Å isn't the lowest that was found. A structure with the guest over 2.4 Å from the site lies 0.09 eV lower, in rev-vdW-DF2 on the structures' mesh, and such structures weren't sought for themselves.", "rev-vdW-DF2": -0.04}, {"member": "Al at 0.0 and 5.3 Å in Al₃Ta(110)", "rev-vdW-DF2": 1.42, "RPBE": 2.14, "BEEF-vdW": 1.86, "r²SCAN+rVV10": 1.96}, {"member": "Al at 0.0 and 5.4 Å in Al₃Ti(110)", "note": "The state at 5.4 Å wasn't fully relaxed, and has a force of 0.06 eV/Å.", "rev-vdW-DF2": -0.05}, {"member": "Al at 0.0 and 5.5 Å in γ-TiAl(110)", "rev-vdW-DF2": 0.09}, {"member": "Al at 0.0 and 5.7 Å in NiAl(100)", "note": "The clean slab may be a magnet, as its test with spin gave no usable energy. The state at 0.0 Å isn't the lowest that was found. A structure with the guest over 2.4 Å from the site lies 1.53 eV lower, in rev-vdW-DF2 on the structures' mesh, and such structures weren't sought for themselves. The state at 2.9 Å may be a magnet, as its test with spin gave no usable energy.", "rev-vdW-DF2": 2.35, "RPBE": 2.96, "BEEF-vdW": 2.68, "r²SCAN+rVV10": 2.91}, {"member": "Al at 0.0 and 5.8 Å in RuAl(100)", "RPBE": 2.0, "BEEF-vdW": 1.7, "r²SCAN+rVV10": 1.52}, {"member": "Co at 0.0 and 3.8 Å in CoSi₂(110)", "note": "At 0.0 Å the guest lies 2.0 Å off the site, beside or over the vacancy, rather than in it. The state at 1.9 Å isn't the lowest that was found.", "rev-vdW-DF2": 1.89, "RPBE": 2.44, "BEEF-vdW": 2.19, "r²SCAN+rVV10": 1.98}, {"member": "Co at 0.0 and 4.0 Å in Co(0001)", "rev-vdW-DF2": 0.5, "r²SCAN+rVV10": 0.7}, {"member": "Co at 0.1 and 4.3 Å in CoSi(100)", "note": "At 0.1 Å the guest lies 1.9 Å off the site, beside or over the vacancy, rather than in it. At 4.3 Å the guest lies 1.0 Å off the site, beside or over the vacancy, rather than in it. The clean slab may be a magnet, as its test with spin gave no usable energy. The state at 0.1 Å isn't the lowest that was found. A structure with the guest over 2.4 Å from the site lies 0.59 eV lower, in rev-vdW-DF2 on the structures' mesh, and such structures weren't sought for themselves. The state at 0.9 Å isn't the lowest that was found. A structure with the guest over 2.4 Å from the site lies 0.10 eV lower, in rev-vdW-DF2 on the structures' mesh, and such structures weren't sought for themselves.", "rev-vdW-DF2": 4.09, "RPBE": 4.78, "BEEF-vdW": 4.6, "r²SCAN+rVV10": 4.74}, {"member": "Co at 0.2 and 4.1 Å in CoAl(110)", "note": "At 0.2 Å the guest lies 2.1 Å off the site, beside or over the vacancy, rather than in it. The state at 2.1 Å isn't the lowest that was found. A structure with one of the film's atoms moved by over 1.5 Å lies 0.23 eV lower, in rev-vdW-DF2 on the structures' mesh, and such structures weren't sought for themselves.", "rev-vdW-DF2": 2.62, "RPBE": 3.15, "BEEF-vdW": 2.96, "r²SCAN+rVV10": 3.15}, {"member": "Co at 0.7 and 3.8 Å in CoSi₂(111)", "note": "At 0.7 Å the guest lies 1.9 Å off the site, beside or over the vacancy, rather than in it.", "rev-vdW-DF2": 1.86, "RPBE": 2.39, "BEEF-vdW": 2.19, "r²SCAN+rVV10": 1.88}, {"member": "Cu at 0.0 and 3.7 Å in Cu(110)", "note": "The state at 0.0 Å isn't the lowest that was found. A structure with the guest over 2.4 Å from the site lies 0.28 eV lower, in rev-vdW-DF2 on the structures' mesh, and such structures weren't sought for themselves."}, {"member": "Cu at 0.0 and 4.1 Å in Cu(111)"}, {"member": "Cu at 0.0 and 5.4 Å in Cu(100)", "note": "At 0.0 Å the guest lies 2.3 Å off the site, beside or over the vacancy, rather than in it. The state at 1.8 Å isn't the lowest that was found. A structure with the guest over 2.4 Å from the site lies 1.66 eV lower, in rev-vdW-DF2 on the structures' mesh, and such structures weren't sought for themselves."}, {"member": "Cu at 1.0 and 3.5 Å in θ-CuAl₂(001)", "note": "At 1.0 Å the guest lies 2.0 Å off the site, beside or over the vacancy, rather than in it. At 3.5 Å the guest lies 1.5 Å off the site, beside or over the vacancy, rather than in it. The state at 3.5 Å has one of the film's atoms 1.4 Å off its site, so its energy includes that rearrangement.", "rev-vdW-DF2": 1.12, "RPBE": 1.75, "r²SCAN+rVV10": 1.72}, {"member": "Ir at 0.0 and 3.8 Å in Ir(100)", "rev-vdW-DF2": 2.45, "RPBE": 2.96, "BEEF-vdW": 2.6, "r²SCAN+rVV10": 2.76}, {"member": "Ir at 0.0 and 4.4 Å in Ir(111)", "note": "At 0.0 Å the guest lies 1.9 Å off the site, beside or over the vacancy, rather than in it.", "rev-vdW-DF2": 2.31, "RPBE": 2.84, "BEEF-vdW": 2.49, "r²SCAN+rVV10": 2.64}, {"member": "Ir at 0.0 and 4.6 Å in Ir(211)", "note": "At 0.0 Å the guest lies 2.4 Å off the site, beside or over the vacancy, rather than in it. The state at 0.7 Å isn't the lowest that was found. A structure with the guest over 2.4 Å from the site lies 0.97 eV lower, in rev-vdW-DF2 on the structures' mesh, and such structures weren't sought for themselves. The state at 2.2 Å isn't the lowest that was found. A structure with the guest over 2.4 Å from the site lies 3.09 eV lower, in rev-vdW-DF2 on the structures' mesh, and such structures weren't sought for themselves.", "rev-vdW-DF2": 2.4, "RPBE": 2.93, "BEEF-vdW": 2.57, "r²SCAN+rVV10": 2.71}, {"member": "Ir at 0.3 and 4.4 Å in IrAl(110)", "note": "At 0.3 Å the guest lies 1.9 Å off the site, beside or over the vacancy, rather than in it. The state at 0.3 Å isn't the lowest that was found. A structure with the guest over 2.4 Å from the site lies 0.37 eV lower, in rev-vdW-DF2 on the structures' mesh, and such structures weren't sought for themselves. The state at 2.3 Å isn't the lowest that was found. A structure with the guest over 2.4 Å from the site lies 2.24 eV lower, in rev-vdW-DF2 on the structures' mesh, and such structures weren't sought for themselves.", "rev-vdW-DF2": 3.52, "RPBE": 4.12, "BEEF-vdW": 3.89, "r²SCAN+rVV10": 4.26}, {"member": "Ir at 0.6 and 3.5 Å in IrSi(011)", "note": "At 0.6 Å the guest lies 1.7 Å off the site, beside or over the vacancy, rather than in it. The state at 3.5 Å has a whole plane of the film shifted sideways by 0.3 Å, so its energy may depend on the slab's size.", "rev-vdW-DF2": 1.87, "RPBE": 2.49, "BEEF-vdW": 2.27, "r²SCAN+rVV10": 2.32}, {"member": "Mo at 0.0 and 4.0 Å in Mo(321)", "RPBE": 1.84, "BEEF-vdW": 1.49, "r²SCAN+rVV10": 1.54}, {"member": "Mo at 0.0 and 4.4 Å in Mo(110)", "note": "At 0.0 Å the guest lies 1.1 Å off the site, beside or over the vacancy, rather than in it."}, {"member": "Mo at 0.0 and 4.6 Å in Mo(100)", "note": "The state at 0.0 Å may be a magnet, as its test with spin gave no usable energy. The state at 0.0 Å isn't the lowest that was found. A structure with the guest over 2.4 Å from the site lies 0.97 eV lower, in rev-vdW-DF2 on the structures' mesh, and such structures weren't sought for themselves. The state at 1.4 Å isn't the lowest that was found. A structure with one of the film's atoms moved by over 1.5 Å lies 3.61 eV lower, in rev-vdW-DF2 on the structures' mesh, and such structures weren't sought for themselves.", "rev-vdW-DF2": 1.47, "RPBE": 2.19, "BEEF-vdW": 1.84, "r²SCAN+rVV10": 1.91}, {"member": "Mo at 0.0 and 5.2 Å in Mo(111)", "rev-vdW-DF2": 1.26, "RPBE": 1.97, "BEEF-vdW": 1.64, "r²SCAN+rVV10": 1.68}, {"member": "Mo at 0.1 and 4.6 Å in tetragonal MoSi₂(110)", "note": "At 0.1 Å the guest lies 1.8 Å off the site, beside or over the vacancy, rather than in it. At 4.6 Å the guest lies 0.9 Å off the site, beside or over the vacancy, rather than in it. The state at 0.1 Å isn't the lowest that was found. A structure with the guest over 2.4 Å from the site lies 1.12 eV lower, in rev-vdW-DF2 on the structures' mesh, and such structures weren't sought for themselves.", "rev-vdW-DF2": 4.57, "RPBE": 5.29, "BEEF-vdW": 5.12, "r²SCAN+rVV10": 5.45}, {"member": "Mo at 0.6 and 4.1 Å in Mo₃Si(110)", "note": "At 0.6 Å the guest lies 1.1 Å off the site, beside or over the vacancy, rather than in it. The state at 0.6 Å isn't the lowest that was found. A structure with the guest over 2.4 Å from the site lies 0.54 eV lower, in rev-vdW-DF2 on the structures' mesh, and such structures weren't sought for themselves.", "rev-vdW-DF2": 1.52, "RPBE": 2.18, "BEEF-vdW": 1.89, "r²SCAN+rVV10": 1.95}, {"member": "Mo at 1.1 and 5.0 Å in tetragonal MoSi₂(112)", "note": "At 1.1 Å the guest lies 2.4 Å off the site, beside or over the vacancy, rather than in it. At 5.0 Å the guest lies 0.9 Å off the site, beside or over the vacancy, rather than in it. The state at 1.1 Å isn't the lowest that was found. A structure with the guest over 2.4 Å from the site lies 0.44 eV lower, in rev-vdW-DF2 on the structures' mesh, and such structures weren't sought for themselves.", "rev-vdW-DF2": 4.45, "RPBE": 5.13, "BEEF-vdW": 4.95, "r²SCAN+rVV10": 5.31}, {"member": "Mo at 1.2 and 4.6 Å in hexagonal MoSi₂(10-11)", "note": "At 1.2 Å the guest lies 2.2 Å off the site, beside or over the vacancy, rather than in it. At 4.6 Å the guest lies 0.9 Å off the site, beside or over the vacancy, rather than in it. The state at 1.7 Å isn't the lowest that was found. A structure with the guest over 2.4 Å from the site lies 0.22 eV lower, in rev-vdW-DF2 on the structures' mesh, and such structures weren't sought for themselves. The state at 2.4 Å isn't the lowest that was found. A structure with one of the film's atoms moved by over 1.5 Å lies 2.76 eV lower, in rev-vdW-DF2 on the structures' mesh, and such structures weren't sought for themselves.", "rev-vdW-DF2": 3.7, "RPBE": 4.39, "BEEF-vdW": 4.22, "r²SCAN+rVV10": 4.35}, {"member": "N at 0.0 and 4.3 Å in TiN(100)", "note": "At 0.0 Å the guest lies 1.1 Å off the site, beside or over the vacancy, rather than in it.", "rev-vdW-DF2": 2.57, "RPBE": 2.45, "BEEF-vdW": 2.42, "r²SCAN+rVV10": 2.74}, {"member": "N at 0.0 and 4.8 Å in ε-TaN(10-11)", "rev-vdW-DF2": 2.78, "RPBE": 2.7, "BEEF-vdW": 2.7, "r²SCAN+rVV10": 2.9}, {"member": "Nb at 0.0 and 4.6 Å in Nb(110)", "note": "At 0.0 Å the guest lies 1.2 Å off the site, beside or over the vacancy, rather than in it. The state at 2.2 Å has a whole plane of the film shifted sideways by 0.3 Å, so its energy may depend on the slab's size.", "RPBE": 0.08}, {"member": "Nb at 0.7 and 4.1 Å in NbSi₂(10-12)", "note": "At 0.7 Å the guest lies 2.3 Å off the site, beside or over the vacancy, rather than in it. At 4.1 Å the guest lies 1.1 Å off the site, beside or over the vacancy, rather than in it. The state at 1.2 Å isn't the lowest that was found. A structure with the guest over 2.4 Å from the site lies 0.20 eV lower, in rev-vdW-DF2 on the structures' mesh, and such structures weren't sought for themselves. The state at 3.3 Å isn't the lowest that was found. A structure with one of the film's atoms moved by over 1.5 Å lies 0.70 eV lower, in rev-vdW-DF2 on the structures' mesh, and such structures weren't sought for themselves.", "rev-vdW-DF2": 3.76, "RPBE": 4.44, "BEEF-vdW": 4.25, "r²SCAN+rVV10": 4.37}, {"member": "Ni at 0.0 and 4.0 Å in Ni(111)", "BEEF-vdW": 0.6}, {"member": "Ni at 0.0 and 4.4 Å in δ-Ni₂Si(100)", "note": "At 0.0 Å the guest lies 2.1 Å off the site, beside or over the vacancy, rather than in it. The clean slab may be a magnet, as its test with spin gave no usable energy. The state at 0.0 Å may be a magnet, as its test with spin gave no usable energy. The state at 0.0 Å isn't the lowest that was found. A structure with the guest over 2.4 Å from the site lies 0.18 eV lower, in rev-vdW-DF2 on the structures' mesh, and such structures weren't sought for themselves. The state at 0.7 Å may be a magnet, as its test with spin gave no usable energy. The state at 0.7 Å isn't the lowest that was found. A structure with the guest over 2.4 Å from the site lies 0.69 eV lower, in rev-vdW-DF2 on the structures' mesh, and such structures weren't sought for themselves.", "rev-vdW-DF2": 2.72, "RPBE": 3.3, "BEEF-vdW": 3.08, "r²SCAN+rVV10": 3.26}, {"member": "Ni at 0.0 and 5.2 Å in Ni(100)", "note": "At 0.0 Å the guest lies 2.2 Å off the site, beside or over the vacancy, rather than in it. The state at 1.7 Å isn't the lowest that was found. A structure with the guest over 2.4 Å from the site lies 1.58 eV lower, in rev-vdW-DF2 on the structures' mesh, and such structures weren't sought for themselves."}, {"member": "Ni at 0.1 and 5.0 Å in NiSi(010)", "note": "At 0.1 Å the guest lies 2.0 Å off the site, beside or over the vacancy, rather than in it. The state at 0.1 Å isn't the lowest that was found. A structure with the guest over 2.4 Å from the site lies 0.30 eV lower, in rev-vdW-DF2 on the structures' mesh, and such structures weren't sought for themselves. The state at 1.6 Å isn't the lowest that was found. A structure with the guest over 2.4 Å from the site lies 2.66 eV lower, in rev-vdW-DF2 on the structures' mesh, and such structures weren't sought for themselves.", "rev-vdW-DF2": 3.08, "RPBE": 3.62, "BEEF-vdW": 3.34, "r²SCAN+rVV10": 3.55}, {"member": "Ni at 0.2 and 4.2 Å in NiAl(110)", "note": "At 0.2 Å the guest lies 1.9 Å off the site, beside or over the vacancy, rather than in it.", "rev-vdW-DF2": 2.32, "RPBE": 2.89, "BEEF-vdW": 2.64, "r²SCAN+rVV10": 2.81}, {"member": "Ni at 0.3 and 4.0 Å in NiSi(111)", "note": "At 0.3 Å the guest lies 1.7 Å off the site, beside or over the vacancy, rather than in it. The state at 0.5 Å isn't the lowest that was found. A structure with the guest over 2.4 Å from the site lies 0.24 eV lower, in rev-vdW-DF2 on the structures' mesh, and such structures weren't sought for themselves. The state at 1.7 Å has one of the film's atoms 1.5 Å off its site, so its energy includes that rearrangement. The state at 1.7 Å isn't the lowest that was found. A structure with the guest over 2.4 Å from the site lies 0.99 eV lower, in rev-vdW-DF2 on the structures' mesh, and such structures weren't sought for themselves.", "rev-vdW-DF2": 2.8, "RPBE": 3.36, "BEEF-vdW": 3.1, "r²SCAN+rVV10": 3.21}, {"member": "Ni at 0.7 and 3.8 Å in NiSi₂(111)", "note": "At 0.7 Å the guest lies 1.9 Å off the site, beside or over the vacancy, rather than in it. At 3.8 Å the guest lies 0.9 Å off the site, beside or over the vacancy, rather than in it.", "rev-vdW-DF2": 3.64, "RPBE": 4.17, "BEEF-vdW": 3.89, "r²SCAN+rVV10": 4.65}, {"member": "Pd at 0.0 and 3.9 Å in Pd(100)", "note": "At 0.0 Å the guest lies 1.9 Å off the site, beside or over the vacancy, rather than in it.", "rev-vdW-DF2": -0.1, "BEEF-vdW": 0.09, "r²SCAN+rVV10": -0.03}, {"member": "Pd at 0.0 and 4.5 Å in Pd(111)", "rev-vdW-DF2": -0.07, "BEEF-vdW": 0.1, "r²SCAN+rVV10": -0.01}, {"member": "Pt at 0.0 and 4.6 Å in Pt(111)", "note": "At 0.0 Å the guest lies 2.0 Å off the site, beside or over the vacancy, rather than in it. The state at 0.0 Å isn't the lowest that was found. A structure with the guest over 2.4 Å from the site lies 0.67 eV lower, in rev-vdW-DF2 on the structures' mesh, and such structures weren't sought for themselves.", "rev-vdW-DF2": 0.8}, {"member": "Pt at 1.0 and 4.0 Å in PtSi(011)", "note": "At 1.0 Å the guest lies 2.2 Å off the site, beside or over the vacancy, rather than in it.", "rev-vdW-DF2": 2.76, "RPBE": 3.32, "BEEF-vdW": 2.96, "r²SCAN+rVV10": 3.25}, {"member": "Rh at 0.0 and 3.7 Å in Rh(100)", "note": "At 0.0 Å the guest lies 2.3 Å off the site, beside or over the vacancy, rather than in it. The state at 1.8 Å isn't the lowest that was found. A structure with the guest over 2.4 Å from the site lies 1.47 eV lower, in rev-vdW-DF2 on the structures' mesh, and such structures weren't sought for themselves.", "rev-vdW-DF2": 1.09, "BEEF-vdW": 1.23, "r²SCAN+rVV10": 1.26}, {"member": "Rh at 0.0 and 4.3 Å in Rh(111)", "note": "At 0.0 Å the guest lies 1.3 Å off the site, beside or over the vacancy, rather than in it.", "rev-vdW-DF2": 1.02, "RPBE": 1.54, "BEEF-vdW": 1.15, "r²SCAN+rVV10": 1.18}, {"member": "Rh at 0.0 and 4.5 Å in Rh(211)", "note": "The state at 0.7 Å isn't the lowest that was found. The state at 2.2 Å isn't the lowest that was found. A structure with the guest over 2.4 Å from the site lies 1.68 eV lower, in rev-vdW-DF2 on the structures' mesh, and such structures weren't sought for themselves. The state at 4.5 Å may be a magnet, as its test with spin gave no usable energy.", "rev-vdW-DF2": 1.09, "BEEF-vdW": 1.2, "r²SCAN+rVV10": 1.25}, {"member": "Rh at 0.0 and 5.2 Å in Rh(110)"}, {"member": "Rh at 0.2 and 4.3 Å in RhAl(110)", "note": "At 0.2 Å the guest lies 1.8 Å off the site, beside or over the vacancy, rather than in it. The state at 0.2 Å isn't the lowest that was found. A structure with the guest over 2.4 Å from the site lies 0.14 eV lower, in rev-vdW-DF2 on the structures' mesh, and such structures weren't sought for themselves.", "rev-vdW-DF2": 3.54, "RPBE": 4.12, "BEEF-vdW": 3.87, "r²SCAN+rVV10": 4.18}, {"member": "Rh at 0.5 and 3.3 Å in MnP-type RhSi(011)", "note": "At 0.5 Å the guest lies 1.5 Å off the site, beside or over the vacancy, rather than in it. The state at 0.5 Å isn't the lowest that was found. A structure with the guest over 2.4 Å from the site lies 0.09 eV lower, in rev-vdW-DF2 on the structures' mesh, and such structures weren't sought for themselves.", "rev-vdW-DF2": 2.58, "RPBE": 3.19, "BEEF-vdW": 2.9, "r²SCAN+rVV10": 3.07}, {"member": "Ru at 0.0 and 3.9 Å in Ru(10-15)", "note": "The state at 0.8 Å isn't the lowest that was found. A structure with the guest over 2.4 Å from the site lies 0.88 eV lower, in rev-vdW-DF2 on the structures' mesh, and such structures weren't sought for themselves. The state at 2.3 Å isn't the lowest that was found. A structure with the guest over 2.4 Å from the site lies 1.89 eV lower, in rev-vdW-DF2 on the structures' mesh, and such structures weren't sought for themselves.", "rev-vdW-DF2": 1.72, "RPBE": 2.26, "BEEF-vdW": 1.9, "r²SCAN+rVV10": 1.96}, {"member": "Ru at 0.0 and 4.2 Å in Ru(0001)", "rev-vdW-DF2": 1.79, "RPBE": 2.34, "BEEF-vdW": 1.97, "r²SCAN+rVV10": 2.03}, {"member": "Ru at 0.0 and 4.2 Å in RuAl(110)", "note": "At 0.0 Å the guest lies 1.9 Å off the site, beside or over the vacancy, rather than in it. The state at 0.0 Å isn't the lowest that was found. A structure with the guest over 2.4 Å from the site lies 0.24 eV lower, in rev-vdW-DF2 on the structures' mesh, and such structures weren't sought for themselves.", "rev-vdW-DF2": 1.23, "RPBE": 1.86, "BEEF-vdW": 1.61, "r²SCAN+rVV10": 1.56}, {"member": "Ru at 0.0 and 4.6 Å in Ru(10-10)", "note": "The state at 0.0 Å isn't the lowest that was found. A structure with the guest over 2.4 Å from the site lies 0.25 eV lower, in rev-vdW-DF2 on the structures' mesh, and such structures weren't sought for themselves.", "rev-vdW-DF2": 1.87, "RPBE": 2.4, "BEEF-vdW": 2.04, "r²SCAN+rVV10": 2.11}, {"member": "Ru at 0.2 and 4.2 Å in CsCl-type RuSi(110)", "note": "At 0.2 Å the guest lies 2.2 Å off the site, beside or over the vacancy, rather than in it. The state at 2.2 Å isn't the lowest that was found. A structure with the guest over 2.4 Å from the site lies 2.42 eV lower, in rev-vdW-DF2 on the structures' mesh, and such structures weren't sought for themselves.", "rev-vdW-DF2": 3.91, "RPBE": 4.58, "BEEF-vdW": 4.38, "r²SCAN+rVV10": 4.8}, {"member": "Ru at 1.3 and 4.3 Å in RuAl(100)", "note": "The state at 1.3 Å isn't the lowest that was found. A structure with the guest over 2.4 Å from the site lies 2.35 eV lower, in rev-vdW-DF2 on the structures' mesh, and such structures weren't sought for themselves.", "RPBE": 1.96, "r²SCAN+rVV10": 1.66}, {"member": "Sc at 0.0 and 4.8 Å in ScSi(010)", "note": "At 0.0 Å the guest lies 1.5 Å off the site, beside or over the vacancy, rather than in it. At 4.8 Å the guest lies 1.1 Å off the site, beside or over the vacancy, rather than in it. The state at 0.0 Å isn't the lowest that was found. A structure with the guest over 2.4 Å from the site lies 1.37 eV lower, in rev-vdW-DF2 on the structures' mesh, and such structures weren't sought for themselves. The state at 2.6 Å may be a magnet, as its test with spin gave no usable energy.", "rev-vdW-DF2": 2.2, "RPBE": 2.66, "BEEF-vdW": 2.41, "r²SCAN+rVV10": 2.46}, {"member": "Sc at 0.2 and 4.9 Å in Al₃Sc(111)", "note": "At 0.2 Å the guest lies 1.8 Å off the site, beside or over the vacancy, rather than in it. At 4.9 Å the guest lies 1.2 Å off the site, beside or over the vacancy, rather than in it.", "rev-vdW-DF2": 2.26, "RPBE": 2.77, "BEEF-vdW": 2.64, "r²SCAN+rVV10": 2.8}, {"member": "Si at 0.0 and 3.2 Å in Mo₃Si(110)", "rev-vdW-DF2": 2.06, "RPBE": 2.81, "BEEF-vdW": 2.45, "r²SCAN+rVV10": 2.45}, {"member": "Si at 0.0 and 3.8 Å in CoSi₂(110)"}, {"member": "Si at 0.0 and 4.1 Å in NbSi₂(10-12)", "r²SCAN+rVV10": 0.4}, {"member": "Si at 0.0 and 4.2 Å in CsCl-type RuSi(110)", "note": "At 0.0 Å the guest lies 1.4 Å off the site, beside or over the vacancy, rather than in it.", "rev-vdW-DF2": 1.85, "RPBE": 2.56, "BEEF-vdW": 2.24, "r²SCAN+rVV10": 2.44}, {"member": "Si at 0.0 and 4.2 Å in MnP-type RhSi(011)", "note": "The state at 4.2 Å may be a magnet, as its test with spin gave no usable energy.", "rev-vdW-DF2": 1.05, "RPBE": 1.69}, {"member": "Si at 0.0 and 4.2 Å in TaSi₂(10-12)", "note": "At 0.0 Å the guest lies 1.8 Å off the site, beside or over the vacancy, rather than in it.", "rev-vdW-DF2": 0.5}, {"member": "Si at 0.0 and 4.4 Å in C54-TiSi₂(111)", "r²SCAN+rVV10": 0.08}, {"member": "Si at 0.0 and 4.4 Å in CoSi(100)", "note": "At 0.0 Å the guest lies 1.2 Å off the site, beside or over the vacancy, rather than in it. The clean slab may be a magnet, as its test with spin gave no usable energy.", "rev-vdW-DF2": 1.82, "RPBE": 2.5, "BEEF-vdW": 2.19, "r²SCAN+rVV10": 2.25}, {"member": "Si at 0.0 and 4.4 Å in tetragonal MoSi₂(112)", "note": "At 0.0 Å the guest lies 0.8 Å off the site, beside or over the vacancy, rather than in it. The state at 0.5 Å isn't the lowest that was found. A structure with one of the film's atoms moved by over 1.5 Å lies 0.25 eV lower, in rev-vdW-DF2 on the structures' mesh, and such structures weren't sought for themselves.", "rev-vdW-DF2": 0.7}, {"member": "Si at 0.0 and 4.4 Å in tetragonal WSi₂(112)", "note": "At 0.0 Å the guest lies 1.6 Å off the site, beside or over the vacancy, rather than in it. The state at 0.5 Å isn't the lowest that was found. A structure with one of the film's atoms moved by over 1.5 Å lies 0.15 eV lower, in rev-vdW-DF2 on the structures' mesh, and such structures weren't sought for themselves."}, {"member": "Si at 0.0 and 4.5 Å in IrSi(011)", "note": "The state at 4.5 Å has a whole plane of the film shifted sideways by 0.3 Å, so its energy may depend on the slab's size.", "rev-vdW-DF2": 1.51, "RPBE": 2.14, "BEEF-vdW": 1.82, "r²SCAN+rVV10": 1.74}, {"member": "Si at 0.0 and 4.5 Å in tetragonal MoSi₂(110)", "note": "At 0.0 Å the guest lies 1.7 Å off the site, beside or over the vacancy, rather than in it."}, {"member": "Si at 0.0 and 4.6 Å in C54-TiSi₂(131)", "note": "The state at 0.5 Å may be a magnet, as its test with spin gave no usable energy.", "RPBE": 0.3, "BEEF-vdW": -0.03}, {"member": "Si at 0.0 and 4.6 Å in NiSi₂(111)", "note": "The state at 1.4 Å isn't the lowest that was found. A structure with the guest over 2.4 Å from the site lies 0.70 eV lower, in rev-vdW-DF2 on the structures' mesh, and such structures weren't sought for themselves.", "rev-vdW-DF2": 1.05, "RPBE": 1.64, "BEEF-vdW": 1.31, "r²SCAN+rVV10": 1.57}, {"member": "Si at 0.0 and 4.9 Å in NiSi(111)"}, {"member": "Si at 0.0 and 5.0 Å in NiSi(010)", "note": "The state at 1.6 Å isn't the lowest that was found. A structure with the guest over 2.4 Å from the site lies 0.33 eV lower, in rev-vdW-DF2 on the structures' mesh, and such structures weren't sought for themselves.", "r²SCAN+rVV10": 1.0}, {"member": "Si at 0.0 and 5.0 Å in TiSi(210)", "rev-vdW-DF2": -0.03}, {"member": "Si at 0.0 and 5.1 Å in PtSi(011)", "note": "The state at 0.0 Å isn't the lowest that was found. A structure with the guest over 2.4 Å from the site lies 0.29 eV lower, in rev-vdW-DF2 on the structures' mesh, and such structures weren't sought for themselves. The state at 1.9 Å isn't the lowest that was found.", "rev-vdW-DF2": 1.76, "RPBE": 2.3, "BEEF-vdW": 1.85, "r²SCAN+rVV10": 2.04}, {"member": "Si at 0.0 and 5.1 Å in Ti₅Si₃(0001)", "note": "The state at 5.1 Å wasn't fully relaxed, and has a force of 0.09 eV/Å.", "rev-vdW-DF2": -0.9, "RPBE": -0.08, "BEEF-vdW": -0.5}, {"member": "Si at 0.0 and 5.4 Å in C49-TiSi₂(021)"}, {"member": "Si at 0.0 and 5.6 Å in ZrSi₂(021)", "rev-vdW-DF2": -0.05, "r²SCAN+rVV10": 0.1}, {"member": "Si at 0.0 and 6.1 Å in CoSi₂(111)"}, {"member": "Si at 0.4 and 5.4 Å in ScSi(010)", "note": "At 0.4 Å the guest lies 1.5 Å off the site, beside or over the vacancy, rather than in it. The state at 2.1 Å may be a magnet, as its test with spin gave no usable energy. The state at 5.4 Å may be a magnet, as its test with spin gave no usable energy.", "RPBE": 0.05}, {"member": "Si at 0.6 and 3.5 Å in δ-Ni₂Si(100)", "note": "At 0.6 Å the guest lies 0.9 Å off the site, beside or over the vacancy, rather than in it. The clean slab may be a magnet, as its test with spin gave no usable energy.", "rev-vdW-DF2": 1.42, "RPBE": 2.05, "BEEF-vdW": 1.72, "r²SCAN+rVV10": 1.61}, {"member": "Ta at 0.0 and 4.6 Å in Ta(110)", "note": "At 0.0 Å the guest lies 1.3 Å off the site, beside or over the vacancy, rather than in it.", "rev-vdW-DF2": 0.0}, {"member": "Ta at 0.6 and 3.7 Å in ε-TaN(10-11)", "note": "At 0.6 Å the guest lies 1.8 Å off the site, beside or over the vacancy, rather than in it. The state at 0.6 Å isn't the lowest that was found. A structure with the guest over 2.4 Å from the site lies 1.09 eV lower, in rev-vdW-DF2 on the structures' mesh, and such structures weren't sought for themselves. The state at 0.9 Å isn't the lowest that was found. A structure with the guest over 2.4 Å from the site lies 2.41 eV lower, in rev-vdW-DF2 on the structures' mesh, and such structures weren't sought for themselves. The state at 3.7 Å isn't the lowest that was found. A structure with one of the film's atoms moved by over 1.5 Å lies 3.47 eV lower, in rev-vdW-DF2 on the structures' mesh, and such structures weren't sought for themselves.", "rev-vdW-DF2": 7.02, "RPBE": 7.29, "BEEF-vdW": 7.02, "r²SCAN+rVV10": 7.58}, {"member": "Ta at 0.8 and 4.2 Å in TaSi₂(10-12)", "note": "At 0.8 Å the guest lies 2.2 Å off the site, beside or over the vacancy, rather than in it. At 4.2 Å the guest lies 1.1 Å off the site, beside or over the vacancy, rather than in it. The state at 0.8 Å isn't the lowest that was found. A structure with the guest over 2.4 Å from the site lies 0.33 eV lower, in rev-vdW-DF2 on the structures' mesh, and such structures weren't sought for themselves. The state at 1.2 Å isn't the lowest that was found. A structure with the guest over 2.4 Å from the site lies 0.29 eV lower, in rev-vdW-DF2 on the structures' mesh, and such structures weren't sought for themselves. The state at 3.3 Å has one of the film's atoms 1.5 Å off its site, so its energy includes that rearrangement. The state at 3.3 Å isn't the lowest that was found. A structure with one of the film's atoms moved by over 1.5 Å lies 0.76 eV lower, in rev-vdW-DF2 on the structures' mesh, and such structures weren't sought for themselves.", "rev-vdW-DF2": 3.77, "RPBE": 4.44, "BEEF-vdW": 4.29, "r²SCAN+rVV10": 4.43}, {"member": "Ta at 1.3 and 4.0 Å in Al₃Ta(110)", "note": "At 1.3 Å the guest lies 1.1 Å off the site, beside or over the vacancy, rather than in it. At 4.0 Å the guest lies 1.0 Å off the site, beside or over the vacancy, rather than in it. The state at 1.3 Å isn't the lowest that was found.", "rev-vdW-DF2": 1.19, "RPBE": 1.83, "BEEF-vdW": 1.63, "r²SCAN+rVV10": 1.87}, {"member": "Ti at 0.0 and 4.5 Å in Ti(0001)", "note": "The clean slab is 0.02 eV lower with spin in rev-vdW-DF2, with a moment of 5.1 μB. Every method's energy includes that gain, and the structure wasn't relaxed with it. The state at 2.2 Å has a whole plane of the film shifted sideways by 0.3 Å, so its energy may depend on the slab's size.", "rev-vdW-DF2": -1.59, "RPBE": -0.6}, {"member": "Ti at 0.0 and 4.6 Å in C54-TiSi₂(131)", "note": "At 0.0 Å the guest lies 1.7 Å off the site, beside or over the vacancy, rather than in it. At 4.6 Å the guest lies 0.9 Å off the site, beside or over the vacancy, rather than in it. The state at 0.0 Å isn't the lowest that was found. A structure with the guest over 2.4 Å from the site lies 0.74 eV lower, in rev-vdW-DF2 on the structures' mesh, and such structures weren't sought for themselves. The state at 2.8 Å isn't the lowest that was found. A structure with one of the film's atoms moved by over 1.5 Å lies 0.50 eV lower, in rev-vdW-DF2 on the structures' mesh, and such structures weren't sought for themselves.", "rev-vdW-DF2": 3.32, "RPBE": 3.89, "BEEF-vdW": 3.74, "r²SCAN+rVV10": 3.81}, {"member": "Ti at 0.2 and 4.2 Å in TiN(100)", "note": "At 0.2 Å the guest lies 1.6 Å off the site, beside or over the vacancy, rather than in it. The state at 0.2 Å may be a magnet, as its test with spin gave no usable energy. The state at 0.2 Å isn't the lowest that was found. A structure with the guest over 2.4 Å from the site lies 1.29 eV lower, in rev-vdW-DF2 on the structures' mesh, and such structures weren't sought for themselves. The state at 2.2 Å may be a magnet, as its test with spin gave no usable energy. The state at 2.2 Å isn't the lowest that was found. A structure with the guest over 2.4 Å from the site lies 5.03 eV lower, in rev-vdW-DF2 on the structures' mesh, and such structures weren't sought for themselves.", "rev-vdW-DF2": 7.61, "RPBE": 7.69, "BEEF-vdW": 7.41, "r²SCAN+rVV10": 7.79}, {"member": "Ti at 0.2 and 5.1 Å in Ti₅Si₃(0001)", "note": "At 0.2 Å the guest lies 1.9 Å off the site, beside or over the vacancy, rather than in it. At 5.1 Å the guest lies 2.0 Å off the site, beside or over the vacancy, rather than in it. The state at 1.1 Å isn't the lowest that was found.", "BEEF-vdW": 0.6}, {"member": "Ti at 1.0 and 4.5 Å in C49-TiSi₂(021)", "note": "At 1.0 Å the guest lies 2.0 Å off the site, beside or over the vacancy, rather than in it. At 4.5 Å the guest lies 1.2 Å off the site, beside or over the vacancy, rather than in it. The state at 1.0 Å isn't the lowest that was found. A structure with the guest over 2.4 Å from the site lies 0.41 eV lower, in rev-vdW-DF2 on the structures' mesh, and such structures weren't sought for themselves. The state at 1.3 Å isn't the lowest that was found. A structure with the guest over 2.4 Å from the site lies 0.73 eV lower, in rev-vdW-DF2 on the structures' mesh, and such structures weren't sought for themselves. The state at 4.5 Å isn't the lowest that was found. A structure with one of the film's atoms moved by over 1.5 Å lies 0.08 eV lower, in rev-vdW-DF2 on the structures' mesh, and such structures weren't sought for themselves.", "rev-vdW-DF2": 3.7, "RPBE": 4.23, "BEEF-vdW": 4.11, "r²SCAN+rVV10": 4.21}, {"member": "Ti at 1.0 and 4.7 Å in C54-TiSi₂(111)", "note": "At 1.0 Å the guest lies 2.1 Å off the site, beside or over the vacancy, rather than in it. At 4.7 Å the guest lies 0.9 Å off the site, beside or over the vacancy, rather than in it. The state at 1.0 Å isn't the lowest that was found. A structure with the guest over 2.4 Å from the site lies 0.23 eV lower, in rev-vdW-DF2 on the structures' mesh, and such structures weren't sought for themselves.", "rev-vdW-DF2": 3.63, "RPBE": 4.21, "BEEF-vdW": 4.05, "r²SCAN+rVV10": 4.17}, {"member": "Ti at 1.3 and 4.0 Å in Al₃Ti(110)", "note": "At 1.3 Å the guest lies 2.0 Å off the site, beside or over the vacancy, rather than in it. At 4.0 Å the guest lies 1.3 Å off the site, beside or over the vacancy, rather than in it. The state at 1.3 Å isn't the lowest that was found. A structure with the guest over 2.4 Å from the site lies 0.41 eV lower, in rev-vdW-DF2 on the structures' mesh, and such structures weren't sought for themselves.", "rev-vdW-DF2": 1.23, "RPBE": 1.9, "BEEF-vdW": 1.7, "r²SCAN+rVV10": 1.84}, {"member": "Ti at 1.3 and 4.2 Å in γ-TiAl(110)", "rev-vdW-DF2": -0.02}, {"member": "W at 0.0 and 4.4 Å in W(110)", "note": "At 0.0 Å the guest lies 1.7 Å off the site, beside or over the vacancy, rather than in it. The state at 0.0 Å isn't the lowest that was found. A structure with the guest over 2.4 Å from the site lies 0.05 eV lower, in rev-vdW-DF2 on the structures' mesh, and such structures weren't sought for themselves.", "rev-vdW-DF2": 2.08, "RPBE": 2.79, "BEEF-vdW": 2.52, "r²SCAN+rVV10": 2.69}, {"member": "W at 0.0 and 4.6 Å in W(100)", "note": "At 0.0 Å the guest lies 1.5 Å off the site, beside or over the vacancy, rather than in it. The state at 0.0 Å isn't the lowest that was found.", "rev-vdW-DF2": 2.62, "RPBE": 3.29, "BEEF-vdW": 3.03, "r²SCAN+rVV10": 3.22}, {"member": "W at 1.2 and 5.1 Å in tetragonal WSi₂(112)", "note": "At 1.2 Å the guest lies 1.2 Å off the site, beside or over the vacancy, rather than in it. At 5.1 Å the guest lies 0.9 Å off the site, beside or over the vacancy, rather than in it. The state at 1.2 Å isn't the lowest that was found. A structure with the guest over 2.4 Å from the site lies 1.02 eV lower, in rev-vdW-DF2 on the structures' mesh, and such structures weren't sought for themselves.", "rev-vdW-DF2": 3.94, "RPBE": 4.61, "BEEF-vdW": 4.43, "r²SCAN+rVV10": 4.74}, {"member": "Zr at 1.1 and 4.6 Å in ZrSi₂(021)", "note": "At 1.1 Å the guest lies 2.3 Å off the site, beside or over the vacancy, rather than in it. At 4.6 Å the guest lies 1.0 Å off the site, beside or over the vacancy, rather than in it. The state at 1.1 Å isn't the lowest that was found. A structure with the guest over 2.4 Å from the site lies 0.23 eV lower, in rev-vdW-DF2 on the structures' mesh, and such structures weren't sought for themselves.", "rev-vdW-DF2": 3.85, "RPBE": 4.37, "BEEF-vdW": 4.18, "r²SCAN+rVV10": 4.36}]}, {"quantity": "the energy at the outer site over that at the inner, in eV", "methods_and_checks": ["Plane-wave PAW DFT in VASP 6.6.1, with its usual datasets at 450 eV. rev-vdW-DF2 made the structures, from the proposals of the learned potential PET-MAD. RPBE, BEEF-vdW and r²SCAN+rVV10 are single points on those, with all lengths scaled to each one's own lattice. The face is an ideal one, in a small cell with no other defect, and energies are electronic unless they say otherwise. The outer site is that element's outermost, and the inner one the deepest that was calculated on the same sublattice, each with its depth under the face's outermost atoms. B, C, N, O, P, S, the halogens, Ga, As, In and Sb are counted from their hydrides less H2, H from H2, Mn from its free atom, and the rest from their solids. Our check against measurements, mostly quoted ones, had only lone atoms in pure metals, with no halogen and only two on a lattice site. It added the interstitials' zero-point energies. For the deepest H's energy against the enthalpy of solution in the bulk, in 14 cases (H), rev-vdW-DF2 was off by a mean 0.11 eV (24% of their mean size), and by 21% in the changes between them, which met our mark. The first figure is 42% in RPBE, 52% in BEEF-vdW and 23% in r²SCAN+rVV10. For the face's state against the deepest, beside the enthalpy of segregation, in 15 cases (C, S, Si and H), rev-vdW-DF2 was off by a mean 0.29 eV (23% of their mean size), and by 56% in the changes between them, which missed our mark. The first figure is 25% in RPBE, 25% in BEEF-vdW and 30% in r²SCAN+rVV10. Those on a lattice site were off by 0.70 eV (50%) and 0.75 eV (79%), against measurements that we had marked beforehand as weak."], "members": [{"member": "Al at 0.0 and 4.1 Å in CoAl(110)", "rev-vdW-DF2": -2.07, "RPBE": -2.15, "BEEF-vdW": -2.22, "r²SCAN+rVV10": -2.53}, {"member": "Al at 0.0 and 4.2 Å in NiAl(110)", "note": "At 0.0 Å the guest lies 1.1 Å off the site, beside or over the vacancy, rather than in it.", "rev-vdW-DF2": -1.72, "RPBE": -1.91, "BEEF-vdW": -1.94, "r²SCAN+rVV10": -2.09}, {"member": "Al at 0.0 and 4.3 Å in RhAl(110)", "note": "At 0.0 Å the guest lies 1.3 Å off the site, beside or over the vacancy, rather than in it.", "rev-vdW-DF2": -2.68, "RPBE": -2.93, "BEEF-vdW": -2.98, "r²SCAN+rVV10": -3.3}, {"member": "Al at 0.0 and 4.4 Å in IrAl(110)", "note": "At 0.0 Å the guest lies 1.4 Å off the site, beside or over the vacancy, rather than in it.", "rev-vdW-DF2": -2.81, "RPBE": -3.04, "BEEF-vdW": -3.12, "r²SCAN+rVV10": -3.5}, {"member": "Al at 0.0 and 4.7 Å in Al(111)", "note": "At 0.0 Å the guest lies 2.4 Å off the site, beside or over the vacancy, rather than in it. The state at 0.0 Å isn't the lowest that was found. A structure with the guest over 2.4 Å from the site lies 0.25 eV lower, in rev-vdW-DF2 on the structures' mesh, and such structures weren't sought for themselves.", "rev-vdW-DF2": -1.29, "RPBE": -1.49, "BEEF-vdW": -1.52, "r²SCAN+rVV10": -1.53}, {"member": "Al at 0.0 and 4.7 Å in θ-CuAl₂(001)", "note": "At 4.7 Å the guest lies 1.0 Å off the site, beside or over the vacancy, rather than in it. The state at 0.0 Å isn't the lowest that was found. A structure with the guest over 2.4 Å from the site lies 0.71 eV lower, in rev-vdW-DF2 on the structures' mesh, and such structures weren't sought for themselves. The state at 2.3 Å isn't the lowest that was found. A structure with the guest over 2.4 Å from the site lies 1.25 eV lower, in rev-vdW-DF2 on the structures' mesh, and such structures weren't sought for themselves.", "RPBE": -1.2, "r²SCAN+rVV10": -1.2}, {"member": "Al at 0.0 and 4.9 Å in Al₃Sc(111)", "note": "The state at 0.0 Å isn't the lowest that was found. A structure with the guest over 2.4 Å from the site lies 0.09 eV lower, in rev-vdW-DF2 on the structures' mesh, and such structures weren't sought for themselves.", "rev-vdW-DF2": -1.18, "RPBE": -1.26}, {"member": "Al at 0.0 and 5.3 Å in Al₃Ta(110)", "rev-vdW-DF2": -1.75, "RPBE": -1.9, "BEEF-vdW": -1.95, "r²SCAN+rVV10": -2.1}, {"member": "Al at 0.0 and 5.4 Å in Al₃Ti(110)", "note": "The state at 5.4 Å wasn't fully relaxed, and has a force of 0.06 eV/Å.", "rev-vdW-DF2": -1.17, "BEEF-vdW": -1.37, "r²SCAN+rVV10": -1.4}, {"member": "Al at 0.0 and 5.5 Å in γ-TiAl(110)", "rev-vdW-DF2": -1.64, "RPBE": -1.88, "BEEF-vdW": -1.86, "r²SCAN+rVV10": -1.86}, {"member": "Al at 0.0 and 5.7 Å in NiAl(100)", "note": "The clean slab may be a magnet, as its test with spin gave no usable energy. The state at 0.0 Å isn't the lowest that was found. A structure with the guest over 2.4 Å from the site lies 1.53 eV lower, in rev-vdW-DF2 on the structures' mesh, and such structures weren't sought for themselves. The state at 2.9 Å may be a magnet, as its test with spin gave no usable energy.", "rev-vdW-DF2": -2.3, "RPBE": -2.4, "BEEF-vdW": -2.45, "r²SCAN+rVV10": -2.62}, {"member": "Al at 0.0 and 5.8 Å in RuAl(100)", "RPBE": -1.62, "r²SCAN+rVV10": -1.42}, {"member": "Co at 0.0 and 3.8 Å in CoSi₂(110)", "note": "At 0.0 Å the guest lies 2.0 Å off the site, beside or over the vacancy, rather than in it. The state at 1.9 Å isn't the lowest that was found.", "rev-vdW-DF2": -2.12, "RPBE": -2.16, "BEEF-vdW": -2.3, "r²SCAN+rVV10": -2.29}, {"member": "Co at 0.0 and 4.0 Å in Co(0001)", "rev-vdW-DF2": -1.74, "RPBE": -1.76, "BEEF-vdW": -1.75, "r²SCAN+rVV10": -1.97}, {"member": "Co at 0.1 and 4.3 Å in CoSi(100)", "note": "At 0.1 Å the guest lies 1.9 Å off the site, beside or over the vacancy, rather than in it. At 4.3 Å the guest lies 1.0 Å off the site, beside or over the vacancy, rather than in it. The clean slab may be a magnet, as its test with spin gave no usable energy. The state at 0.1 Å isn't the lowest that was found. A structure with the guest over 2.4 Å from the site lies 0.59 eV lower, in rev-vdW-DF2 on the structures' mesh, and such structures weren't sought for themselves. The state at 0.9 Å isn't the lowest that was found. A structure with the guest over 2.4 Å from the site lies 0.10 eV lower, in rev-vdW-DF2 on the structures' mesh, and such structures weren't sought for themselves.", "rev-vdW-DF2": -4.39, "RPBE": -4.49, "BEEF-vdW": -4.62, "r²SCAN+rVV10": -5.13}, {"member": "Co at 0.2 and 4.1 Å in CoAl(110)", "note": "At 0.2 Å the guest lies 2.1 Å off the site, beside or over the vacancy, rather than in it. The state at 2.1 Å isn't the lowest that was found. A structure with one of the film's atoms moved by over 1.5 Å lies 0.23 eV lower, in rev-vdW-DF2 on the structures' mesh, and such structures weren't sought for themselves.", "rev-vdW-DF2": -4.01, "RPBE": -4.0, "BEEF-vdW": -4.07, "r²SCAN+rVV10": -4.64}, {"member": "Co at 0.7 and 3.8 Å in CoSi₂(111)", "note": "At 0.7 Å the guest lies 1.9 Å off the site, beside or over the vacancy, rather than in it.", "rev-vdW-DF2": -1.42, "RPBE": -1.45, "BEEF-vdW": -1.61, "r²SCAN+rVV10": -1.48}, {"member": "Cu at 0.0 and 3.7 Å in Cu(110)", "note": "The state at 0.0 Å isn't the lowest that was found. A structure with the guest over 2.4 Å from the site lies 0.28 eV lower, in rev-vdW-DF2 on the structures' mesh, and such structures weren't sought for themselves.", "rev-vdW-DF2": -1.77, "RPBE": -1.73, "BEEF-vdW": -1.68, "r²SCAN+rVV10": -2.1}, {"member": "Cu at 0.0 and 4.1 Å in Cu(111)", "RPBE": -1.25, "BEEF-vdW": -1.21, "r²SCAN+rVV10": -1.53}, {"member": "Cu at 0.0 and 5.4 Å in Cu(100)", "note": "At 0.0 Å the guest lies 2.3 Å off the site, beside or over the vacancy, rather than in it. The state at 1.8 Å isn't the lowest that was found. A structure with the guest over 2.4 Å from the site lies 1.66 eV lower, in rev-vdW-DF2 on the structures' mesh, and such structures weren't sought for themselves.", "rev-vdW-DF2": -1.58, "RPBE": -1.76, "BEEF-vdW": -1.63, "r²SCAN+rVV10": -1.87}, {"member": "Cu at 1.0 and 3.5 Å in θ-CuAl₂(001)", "note": "At 1.0 Å the guest lies 2.0 Å off the site, beside or over the vacancy, rather than in it. At 3.5 Å the guest lies 1.5 Å off the site, beside or over the vacancy, rather than in it. The state at 3.5 Å has one of the film's atoms 1.4 Å off its site, so its energy includes that rearrangement.", "rev-vdW-DF2": -2.22, "RPBE": -2.39, "BEEF-vdW": -2.43, "r²SCAN+rVV10": -2.73}, {"member": "Ir at 0.0 and 4.4 Å in Ir(111)", "note": "At 0.0 Å the guest lies 1.9 Å off the site, beside or over the vacancy, rather than in it.", "rev-vdW-DF2": -2.62, "RPBE": -2.73, "BEEF-vdW": -2.68, "r²SCAN+rVV10": -2.9}, {"member": "Ir at 0.0 and 4.6 Å in Ir(211)", "note": "At 0.0 Å the guest lies 2.4 Å off the site, beside or over the vacancy, rather than in it. The state at 0.7 Å isn't the lowest that was found. A structure with the guest over 2.4 Å from the site lies 0.97 eV lower, in rev-vdW-DF2 on the structures' mesh, and such structures weren't sought for themselves. The state at 2.2 Å isn't the lowest that was found. A structure with the guest over 2.4 Å from the site lies 3.09 eV lower, in rev-vdW-DF2 on the structures' mesh, and such structures weren't sought for themselves.", "rev-vdW-DF2": -4.18, "RPBE": -4.14, "BEEF-vdW": -4.1, "r²SCAN+rVV10": -4.53}, {"member": "Ir at 0.3 and 4.4 Å in IrAl(110)", "note": "At 0.3 Å the guest lies 1.9 Å off the site, beside or over the vacancy, rather than in it. The state at 0.3 Å isn't the lowest that was found. A structure with the guest over 2.4 Å from the site lies 0.37 eV lower, in rev-vdW-DF2 on the structures' mesh, and such structures weren't sought for themselves. The state at 2.3 Å isn't the lowest that was found. A structure with the guest over 2.4 Å from the site lies 2.24 eV lower, in rev-vdW-DF2 on the structures' mesh, and such structures weren't sought for themselves.", "rev-vdW-DF2": -3.62, "RPBE": -3.68, "BEEF-vdW": -3.68, "r²SCAN+rVV10": -4.17}, {"member": "Ir at 0.6 and 3.5 Å in IrSi(011)", "note": "At 0.6 Å the guest lies 1.7 Å off the site, beside or over the vacancy, rather than in it. The state at 3.5 Å has a whole plane of the film shifted sideways by 0.3 Å, so its energy may depend on the slab's size.", "rev-vdW-DF2": -1.8, "RPBE": -1.77, "BEEF-vdW": -1.82, "r²SCAN+rVV10": -1.98}, {"member": "Mo at 0.0 and 4.0 Å in Mo(321)", "rev-vdW-DF2": -3.78, "RPBE": -3.85, "BEEF-vdW": -3.9, "r²SCAN+rVV10": -4.29}, {"member": "Mo at 0.0 and 4.4 Å in Mo(110)", "note": "At 0.0 Å the guest lies 1.1 Å off the site, beside or over the vacancy, rather than in it.", "rev-vdW-DF2": -2.68, "RPBE": -2.85, "BEEF-vdW": -2.86, "r²SCAN+rVV10": -3.09}, {"member": "Mo at 0.0 and 4.6 Å in Mo(100)", "note": "The state at 0.0 Å may be a magnet, as its test with spin gave no usable energy. The state at 0.0 Å isn't the lowest that was found. A structure with the guest over 2.4 Å from the site lies 0.97 eV lower, in rev-vdW-DF2 on the structures' mesh, and such structures weren't sought for themselves. The state at 1.4 Å isn't the lowest that was found. A structure with one of the film's atoms moved by over 1.5 Å lies 3.61 eV lower, in rev-vdW-DF2 on the structures' mesh, and such structures weren't sought for themselves.", "rev-vdW-DF2": -3.63, "RPBE": -3.72, "BEEF-vdW": -3.76, "r²SCAN+rVV10": -4.09}, {"member": "Mo at 0.0 and 5.2 Å in Mo(111)", "rev-vdW-DF2": -3.58, "RPBE": -3.62, "BEEF-vdW": -3.7, "r²SCAN+rVV10": -3.98}, {"member": "Mo at 0.1 and 4.6 Å in tetragonal MoSi₂(110)", "note": "At 0.1 Å the guest lies 1.8 Å off the site, beside or over the vacancy, rather than in it. At 4.6 Å the guest lies 0.9 Å off the site, beside or over the vacancy, rather than in it. The state at 0.1 Å isn't the lowest that was found. A structure with the guest over 2.4 Å from the site lies 1.12 eV lower, in rev-vdW-DF2 on the structures' mesh, and such structures weren't sought for themselves.", "rev-vdW-DF2": -4.41, "RPBE": -4.52, "BEEF-vdW": -4.64, "r²SCAN+rVV10": -4.98}, {"member": "Mo at 0.6 and 4.1 Å in Mo₃Si(110)", "note": "At 0.6 Å the guest lies 1.1 Å off the site, beside or over the vacancy, rather than in it. The state at 0.6 Å isn't the lowest that was found. A structure with the guest over 2.4 Å from the site lies 0.54 eV lower, in rev-vdW-DF2 on the structures' mesh, and such structures weren't sought for themselves.", "rev-vdW-DF2": -0.79, "RPBE": -0.8, "r²SCAN+rVV10": -0.8}, {"member": "Mo at 1.1 and 5.0 Å in tetragonal MoSi₂(112)", "note": "At 1.1 Å the guest lies 2.4 Å off the site, beside or over the vacancy, rather than in it. At 5.0 Å the guest lies 0.9 Å off the site, beside or over the vacancy, rather than in it. The state at 1.1 Å isn't the lowest that was found. A structure with the guest over 2.4 Å from the site lies 0.44 eV lower, in rev-vdW-DF2 on the structures' mesh, and such structures weren't sought for themselves.", "rev-vdW-DF2": -2.5, "RPBE": -2.62, "BEEF-vdW": -2.72, "r²SCAN+rVV10": -2.96}, {"member": "Mo at 1.2 and 4.6 Å in hexagonal MoSi₂(10-11)", "note": "At 1.2 Å the guest lies 2.2 Å off the site, beside or over the vacancy, rather than in it. At 4.6 Å the guest lies 0.9 Å off the site, beside or over the vacancy, rather than in it. The state at 1.7 Å isn't the lowest that was found. A structure with the guest over 2.4 Å from the site lies 0.22 eV lower, in rev-vdW-DF2 on the structures' mesh, and such structures weren't sought for themselves. The state at 2.4 Å isn't the lowest that was found. A structure with one of the film's atoms moved by over 1.5 Å lies 2.76 eV lower, in rev-vdW-DF2 on the structures' mesh, and such structures weren't sought for themselves.", "rev-vdW-DF2": -3.0, "RPBE": -3.26, "BEEF-vdW": -3.36, "r²SCAN+rVV10": -3.52}, {"member": "N at 0.0 and 4.3 Å in TiN(100)", "note": "At 0.0 Å the guest lies 1.1 Å off the site, beside or over the vacancy, rather than in it.", "rev-vdW-DF2": -3.69, "RPBE": -3.65, "BEEF-vdW": -3.59, "r²SCAN+rVV10": -3.89}, {"member": "N at 0.0 and 4.8 Å in ε-TaN(10-11)", "rev-vdW-DF2": -3.82, "RPBE": -3.68, "BEEF-vdW": -3.72, "r²SCAN+rVV10": -4.0}, {"member": "Nb at 0.0 and 4.6 Å in Nb(110)", "note": "At 0.0 Å the guest lies 1.2 Å off the site, beside or over the vacancy, rather than in it. The state at 2.2 Å has a whole plane of the film shifted sideways by 0.3 Å, so its energy may depend on the slab's size.", "rev-vdW-DF2": -1.37, "RPBE": -1.66, "BEEF-vdW": -1.61, "r²SCAN+rVV10": -1.5}, {"member": "Nb at 0.7 and 4.1 Å in NbSi₂(10-12)", "note": "At 0.7 Å the guest lies 2.3 Å off the site, beside or over the vacancy, rather than in it. At 4.1 Å the guest lies 1.1 Å off the site, beside or over the vacancy, rather than in it. The state at 1.2 Å isn't the lowest that was found. A structure with the guest over 2.4 Å from the site lies 0.20 eV lower, in rev-vdW-DF2 on the structures' mesh, and such structures weren't sought for themselves. The state at 3.3 Å isn't the lowest that was found. A structure with one of the film's atoms moved by over 1.5 Å lies 0.70 eV lower, in rev-vdW-DF2 on the structures' mesh, and such structures weren't sought for themselves.", "rev-vdW-DF2": -2.86, "RPBE": -3.09, "BEEF-vdW": -3.24, "r²SCAN+rVV10": -3.26}, {"member": "Ni at 0.0 and 4.0 Å in Ni(111)", "rev-vdW-DF2": -1.47, "RPBE": -1.45, "r²SCAN+rVV10": -1.61}, {"member": "Ni at 0.0 and 4.4 Å in δ-Ni₂Si(100)", "note": "At 0.0 Å the guest lies 2.1 Å off the site, beside or over the vacancy, rather than in it. The clean slab may be a magnet, as its test with spin gave no usable energy. The state at 0.0 Å may be a magnet, as its test with spin gave no usable energy. The state at 0.0 Å isn't the lowest that was found. A structure with the guest over 2.4 Å from the site lies 0.18 eV lower, in rev-vdW-DF2 on the structures' mesh, and such structures weren't sought for themselves. The state at 0.7 Å may be a magnet, as its test with spin gave no usable energy. The state at 0.7 Å isn't the lowest that was found. A structure with the guest over 2.4 Å from the site lies 0.69 eV lower, in rev-vdW-DF2 on the structures' mesh, and such structures weren't sought for themselves.", "rev-vdW-DF2": -3.59, "RPBE": -3.66, "BEEF-vdW": -3.76, "r²SCAN+rVV10": -4.13}, {"member": "Ni at 0.0 and 5.2 Å in Ni(100)", "note": "At 0.0 Å the guest lies 2.2 Å off the site, beside or over the vacancy, rather than in it. The state at 1.7 Å isn't the lowest that was found. A structure with the guest over 2.4 Å from the site lies 1.58 eV lower, in rev-vdW-DF2 on the structures' mesh, and such structures weren't sought for themselves.", "rev-vdW-DF2": -2.1, "RPBE": -2.29, "BEEF-vdW": -2.18, "r²SCAN+rVV10": -2.54}, {"member": "Ni at 0.1 and 5.0 Å in NiSi(010)", "note": "At 0.1 Å the guest lies 2.0 Å off the site, beside or over the vacancy, rather than in it. The state at 0.1 Å isn't the lowest that was found. A structure with the guest over 2.4 Å from the site lies 0.30 eV lower, in rev-vdW-DF2 on the structures' mesh, and such structures weren't sought for themselves. The state at 1.6 Å isn't the lowest that was found. A structure with the guest over 2.4 Å from the site lies 2.66 eV lower, in rev-vdW-DF2 on the structures' mesh, and such structures weren't sought for themselves.", "rev-vdW-DF2": -3.58, "RPBE": -3.64, "BEEF-vdW": -3.68, "r²SCAN+rVV10": -4.06}, {"member": "Ni at 0.2 and 4.2 Å in NiAl(110)", "note": "At 0.2 Å the guest lies 1.9 Å off the site, beside or over the vacancy, rather than in it.", "rev-vdW-DF2": -3.12, "RPBE": -3.17, "BEEF-vdW": -3.18, "r²SCAN+rVV10": -3.62}, {"member": "Ni at 0.3 and 4.0 Å in NiSi(111)", "note": "At 0.3 Å the guest lies 1.7 Å off the site, beside or over the vacancy, rather than in it. The state at 0.5 Å isn't the lowest that was found. A structure with the guest over 2.4 Å from the site lies 0.24 eV lower, in rev-vdW-DF2 on the structures' mesh, and such structures weren't sought for themselves. The state at 1.7 Å has one of the film's atoms 1.5 Å off its site, so its energy includes that rearrangement. The state at 1.7 Å isn't the lowest that was found. A structure with the guest over 2.4 Å from the site lies 0.99 eV lower, in rev-vdW-DF2 on the structures' mesh, and such structures weren't sought for themselves.", "rev-vdW-DF2": -3.02, "RPBE": -3.11, "BEEF-vdW": -3.17, "r²SCAN+rVV10": -3.38}, {"member": "Ni at 0.7 and 3.8 Å in NiSi₂(111)", "note": "At 0.7 Å the guest lies 1.9 Å off the site, beside or over the vacancy, rather than in it. At 3.8 Å the guest lies 0.9 Å off the site, beside or over the vacancy, rather than in it.", "rev-vdW-DF2": -2.92, "RPBE": -2.97, "BEEF-vdW": -3.05, "r²SCAN+rVV10": -3.62}, {"member": "Pd at 0.0 and 3.9 Å in Pd(100)", "note": "At 0.0 Å the guest lies 1.9 Å off the site, beside or over the vacancy, rather than in it.", "RPBE": -1.48, "r²SCAN+rVV10": -1.55}, {"member": "Pd at 0.0 and 4.5 Å in Pd(111)", "rev-vdW-DF2": -0.99, "BEEF-vdW": -0.9}, {"member": "Pt at 0.0 and 4.6 Å in Pt(111)", "note": "At 0.0 Å the guest lies 2.0 Å off the site, beside or over the vacancy, rather than in it. The state at 0.0 Å isn't the lowest that was found. A structure with the guest over 2.4 Å from the site lies 0.67 eV lower, in rev-vdW-DF2 on the structures' mesh, and such structures weren't sought for themselves.", "rev-vdW-DF2": -1.31, "RPBE": -1.4, "BEEF-vdW": -1.34, "r²SCAN+rVV10": -1.48}, {"member": "Pt at 1.0 and 4.0 Å in PtSi(011)", "note": "At 1.0 Å the guest lies 2.2 Å off the site, beside or over the vacancy, rather than in it.", "rev-vdW-DF2": -2.45, "RPBE": -2.6, "BEEF-vdW": -2.6, "r²SCAN+rVV10": -2.87}, {"member": "Rh at 0.0 and 3.7 Å in Rh(100)", "note": "At 0.0 Å the guest lies 2.3 Å off the site, beside or over the vacancy, rather than in it. The state at 1.8 Å isn't the lowest that was found. A structure with the guest over 2.4 Å from the site lies 1.47 eV lower, in rev-vdW-DF2 on the structures' mesh, and such structures weren't sought for themselves.", "rev-vdW-DF2": -3.0, "RPBE": -3.09, "BEEF-vdW": -2.92, "r²SCAN+rVV10": -3.32}, {"member": "Rh at 0.0 and 4.3 Å in Rh(111)", "note": "At 0.0 Å the guest lies 1.3 Å off the site, beside or over the vacancy, rather than in it.", "rev-vdW-DF2": -1.77, "RPBE": -1.8, "BEEF-vdW": -1.72, "r²SCAN+rVV10": -1.96}, {"member": "Rh at 0.0 and 4.5 Å in Rh(211)", "note": "The state at 0.7 Å isn't the lowest that was found. The state at 2.2 Å isn't the lowest that was found. A structure with the guest over 2.4 Å from the site lies 1.68 eV lower, in rev-vdW-DF2 on the structures' mesh, and such structures weren't sought for themselves. The state at 4.5 Å may be a magnet, as its test with spin gave no usable energy.", "rev-vdW-DF2": -3.01, "RPBE": -2.85, "BEEF-vdW": -2.79, "r²SCAN+rVV10": -3.24}, {"member": "Rh at 0.0 and 5.2 Å in Rh(110)", "rev-vdW-DF2": -2.49, "RPBE": -2.35, "BEEF-vdW": -2.31, "r²SCAN+rVV10": -2.62}, {"member": "Rh at 0.2 and 4.3 Å in RhAl(110)", "note": "At 0.2 Å the guest lies 1.8 Å off the site, beside or over the vacancy, rather than in it. The state at 0.2 Å isn't the lowest that was found. A structure with the guest over 2.4 Å from the site lies 0.14 eV lower, in rev-vdW-DF2 on the structures' mesh, and such structures weren't sought for themselves.", "rev-vdW-DF2": -3.35, "RPBE": -3.37, "BEEF-vdW": -3.36, "r²SCAN+rVV10": -3.83}, {"member": "Rh at 0.5 and 3.3 Å in MnP-type RhSi(011)", "note": "At 0.5 Å the guest lies 1.5 Å off the site, beside or over the vacancy, rather than in it. The state at 0.5 Å isn't the lowest that was found. A structure with the guest over 2.4 Å from the site lies 0.09 eV lower, in rev-vdW-DF2 on the structures' mesh, and such structures weren't sought for themselves.", "rev-vdW-DF2": -1.78, "RPBE": -1.74, "BEEF-vdW": -1.73, "r²SCAN+rVV10": -1.94}, {"member": "Ru at 0.0 and 3.9 Å in Ru(10-15)", "note": "The state at 0.8 Å isn't the lowest that was found. A structure with the guest over 2.4 Å from the site lies 0.88 eV lower, in rev-vdW-DF2 on the structures' mesh, and such structures weren't sought for themselves. The state at 2.3 Å isn't the lowest that was found. A structure with the guest over 2.4 Å from the site lies 1.89 eV lower, in rev-vdW-DF2 on the structures' mesh, and such structures weren't sought for themselves.", "rev-vdW-DF2": -3.89, "RPBE": -3.74, "BEEF-vdW": -3.74, "r²SCAN+rVV10": -4.17}, {"member": "Ru at 0.0 and 4.2 Å in Ru(0001)", "rev-vdW-DF2": -2.51, "RPBE": -2.46, "BEEF-vdW": -2.47, "r²SCAN+rVV10": -2.71}, {"member": "Ru at 0.0 and 4.2 Å in RuAl(110)", "note": "At 0.0 Å the guest lies 1.9 Å off the site, beside or over the vacancy, rather than in it. The state at 0.0 Å isn't the lowest that was found. A structure with the guest over 2.4 Å from the site lies 0.24 eV lower, in rev-vdW-DF2 on the structures' mesh, and such structures weren't sought for themselves.", "rev-vdW-DF2": -2.51, "RPBE": -2.52, "BEEF-vdW": -2.48, "r²SCAN+rVV10": -2.66}, {"member": "Ru at 0.0 and 4.6 Å in Ru(10-10)", "note": "The state at 0.0 Å isn't the lowest that was found. A structure with the guest over 2.4 Å from the site lies 0.25 eV lower, in rev-vdW-DF2 on the structures' mesh, and such structures weren't sought for themselves.", "rev-vdW-DF2": -3.23, "RPBE": -3.1, "BEEF-vdW": -3.12, "r²SCAN+rVV10": -3.45}, {"member": "Ru at 0.2 and 4.2 Å in CsCl-type RuSi(110)", "note": "At 0.2 Å the guest lies 2.2 Å off the site, beside or over the vacancy, rather than in it. The state at 2.2 Å isn't the lowest that was found. A structure with the guest over 2.4 Å from the site lies 2.42 eV lower, in rev-vdW-DF2 on the structures' mesh, and such structures weren't sought for themselves.", "rev-vdW-DF2": -3.76, "RPBE": -3.88, "BEEF-vdW": -3.89, "r²SCAN+rVV10": -4.33}, {"member": "Ru at 1.3 and 4.3 Å in RuAl(100)", "note": "The state at 1.3 Å isn't the lowest that was found. A structure with the guest over 2.4 Å from the site lies 2.35 eV lower, in rev-vdW-DF2 on the structures' mesh, and such structures weren't sought for themselves.", "rev-vdW-DF2": 0.27, "BEEF-vdW": 0.34}, {"member": "Sc at 0.0 and 4.8 Å in ScSi(010)", "note": "At 0.0 Å the guest lies 1.5 Å off the site, beside or over the vacancy, rather than in it. At 4.8 Å the guest lies 1.1 Å off the site, beside or over the vacancy, rather than in it. The state at 0.0 Å isn't the lowest that was found. A structure with the guest over 2.4 Å from the site lies 1.37 eV lower, in rev-vdW-DF2 on the structures' mesh, and such structures weren't sought for themselves. The state at 2.6 Å may be a magnet, as its test with spin gave no usable energy.", "rev-vdW-DF2": -1.19, "BEEF-vdW": -1.25}, {"member": "Sc at 0.2 and 4.9 Å in Al₃Sc(111)", "note": "At 0.2 Å the guest lies 1.8 Å off the site, beside or over the vacancy, rather than in it. At 4.9 Å the guest lies 1.2 Å off the site, beside or over the vacancy, rather than in it.", "rev-vdW-DF2": -1.68, "RPBE": -1.77, "BEEF-vdW": -1.94, "r²SCAN+rVV10": -2.0}, {"member": "Si at 0.0 and 3.2 Å in Mo₃Si(110)", "rev-vdW-DF2": -3.13, "RPBE": -3.31, "BEEF-vdW": -3.32, "r²SCAN+rVV10": -3.43}, {"member": "Si at 0.0 and 3.8 Å in CoSi₂(110)", "RPBE": -1.46, "BEEF-vdW": -1.51, "r²SCAN+rVV10": -1.52}, {"member": "Si at 0.0 and 4.1 Å in NbSi₂(10-12)", "rev-vdW-DF2": -1.59, "RPBE": -1.77, "BEEF-vdW": -1.79, "r²SCAN+rVV10": -1.76}, {"member": "Si at 0.0 and 4.2 Å in CsCl-type RuSi(110)", "note": "At 0.0 Å the guest lies 1.4 Å off the site, beside or over the vacancy, rather than in it.", "rev-vdW-DF2": -1.42, "RPBE": -1.76, "BEEF-vdW": -1.79, "r²SCAN+rVV10": -1.99}, {"member": "Si at 0.0 and 4.2 Å in MnP-type RhSi(011)", "note": "The state at 4.2 Å may be a magnet, as its test with spin gave no usable energy.", "RPBE": -1.42}, {"member": "Si at 0.0 and 4.2 Å in TaSi₂(10-12)", "note": "At 0.0 Å the guest lies 1.8 Å off the site, beside or over the vacancy, rather than in it.", "RPBE": -1.76, "BEEF-vdW": -1.73, "r²SCAN+rVV10": -1.62}, {"member": "Si at 0.0 and 4.4 Å in C54-TiSi₂(111)", "RPBE": -1.49, "BEEF-vdW": -1.5}, {"member": "Si at 0.0 and 4.4 Å in CoSi(100)", "note": "At 0.0 Å the guest lies 1.2 Å off the site, beside or over the vacancy, rather than in it. The clean slab may be a magnet, as its test with spin gave no usable energy.", "rev-vdW-DF2": -2.04, "RPBE": -2.21, "BEEF-vdW": -2.21, "r²SCAN+rVV10": -2.33}, {"member": "Si at 0.0 and 4.4 Å in tetragonal MoSi₂(112)", "note": "At 0.0 Å the guest lies 0.8 Å off the site, beside or over the vacancy, rather than in it. The state at 0.5 Å isn't the lowest that was found. A structure with one of the film's atoms moved by over 1.5 Å lies 0.25 eV lower, in rev-vdW-DF2 on the structures' mesh, and such structures weren't sought for themselves.", "rev-vdW-DF2": -1.46, "RPBE": -1.66, "BEEF-vdW": -1.7, "r²SCAN+rVV10": -1.76}, {"member": "Si at 0.0 and 4.4 Å in tetragonal WSi₂(112)", "note": "At 0.0 Å the guest lies 1.6 Å off the site, beside or over the vacancy, rather than in it. The state at 0.5 Å isn't the lowest that was found. A structure with one of the film's atoms moved by over 1.5 Å lies 0.15 eV lower, in rev-vdW-DF2 on the structures' mesh, and such structures weren't sought for themselves.", "rev-vdW-DF2": -1.5, "RPBE": -1.86, "BEEF-vdW": -1.84, "r²SCAN+rVV10": -1.82}, {"member": "Si at 0.0 and 4.5 Å in IrSi(011)", "note": "The state at 4.5 Å has a whole plane of the film shifted sideways by 0.3 Å, so its energy may depend on the slab's size.", "rev-vdW-DF2": -1.53, "RPBE": -1.63, "BEEF-vdW": -1.68, "r²SCAN+rVV10": -1.64}, {"member": "Si at 0.0 and 4.5 Å in tetragonal MoSi₂(110)", "note": "At 0.0 Å the guest lies 1.7 Å off the site, beside or over the vacancy, rather than in it.", "rev-vdW-DF2": -1.9, "RPBE": -2.25, "BEEF-vdW": -2.3, "r²SCAN+rVV10": -2.32}, {"member": "Si at 0.0 and 4.6 Å in C54-TiSi₂(131)", "note": "The state at 0.5 Å may be a magnet, as its test with spin gave no usable energy.", "rev-vdW-DF2": -1.2, "RPBE": -1.33, "BEEF-vdW": -1.37}, {"member": "Si at 0.0 and 4.6 Å in NiSi₂(111)", "note": "The state at 1.4 Å isn't the lowest that was found. A structure with the guest over 2.4 Å from the site lies 0.70 eV lower, in rev-vdW-DF2 on the structures' mesh, and such structures weren't sought for themselves.", "RPBE": -1.37, "r²SCAN+rVV10": -1.62}, {"member": "Si at 0.0 and 4.9 Å in NiSi(111)", "rev-vdW-DF2": -1.54, "RPBE": -1.64, "BEEF-vdW": -1.64, "r²SCAN+rVV10": -1.7}, {"member": "Si at 0.0 and 5.0 Å in NiSi(010)", "note": "The state at 1.6 Å isn't the lowest that was found. A structure with the guest over 2.4 Å from the site lies 0.33 eV lower, in rev-vdW-DF2 on the structures' mesh, and such structures weren't sought for themselves.", "RPBE": -1.79, "BEEF-vdW": -1.78, "r²SCAN+rVV10": -1.84}, {"member": "Si at 0.0 and 5.0 Å in TiSi(210)", "rev-vdW-DF2": -1.61, "RPBE": -1.74, "BEEF-vdW": -1.79, "r²SCAN+rVV10": -1.77}, {"member": "Si at 0.0 and 5.1 Å in PtSi(011)", "note": "The state at 0.0 Å isn't the lowest that was found. A structure with the guest over 2.4 Å from the site lies 0.29 eV lower, in rev-vdW-DF2 on the structures' mesh, and such structures weren't sought for themselves. The state at 1.9 Å isn't the lowest that was found.", "rev-vdW-DF2": -1.67, "RPBE": -1.72, "BEEF-vdW": -1.67, "r²SCAN+rVV10": -1.84}, {"member": "Si at 0.0 and 5.1 Å in Ti₅Si₃(0001)", "note": "The state at 5.1 Å wasn't fully relaxed, and has a force of 0.09 eV/Å.", "rev-vdW-DF2": -1.37, "RPBE": -1.54, "BEEF-vdW": -1.54, "r²SCAN+rVV10": -1.49}, {"member": "Si at 0.0 and 5.4 Å in C49-TiSi₂(021)", "rev-vdW-DF2": -1.88, "RPBE": -2.03, "BEEF-vdW": -2.08, "r²SCAN+rVV10": -2.08}, {"member": "Si at 0.0 and 5.6 Å in ZrSi₂(021)", "rev-vdW-DF2": -1.75, "RPBE": -1.87, "BEEF-vdW": -1.9, "r²SCAN+rVV10": -1.9}, {"member": "Si at 0.0 and 6.1 Å in CoSi₂(111)", "RPBE": -1.8, "BEEF-vdW": -1.81, "r²SCAN+rVV10": -1.85}, {"member": "Si at 0.4 and 5.4 Å in ScSi(010)", "note": "At 0.4 Å the guest lies 1.5 Å off the site, beside or over the vacancy, rather than in it. The state at 2.1 Å may be a magnet, as its test with spin gave no usable energy. The state at 5.4 Å may be a magnet, as its test with spin gave no usable energy.", "rev-vdW-DF2": -1.17, "RPBE": -1.42, "BEEF-vdW": -1.37, "r²SCAN+rVV10": -1.37}, {"member": "Si at 0.6 and 3.5 Å in δ-Ni₂Si(100)", "note": "At 0.6 Å the guest lies 0.9 Å off the site, beside or over the vacancy, rather than in it. The clean slab may be a magnet, as its test with spin gave no usable energy.", "rev-vdW-DF2": -2.06, "RPBE": -2.16, "BEEF-vdW": -2.17, "r²SCAN+rVV10": -2.34}, {"member": "Ta at 0.0 and 4.6 Å in Ta(110)", "note": "At 0.0 Å the guest lies 1.3 Å off the site, beside or over the vacancy, rather than in it.", "rev-vdW-DF2": -2.08, "RPBE": -2.34, "BEEF-vdW": -2.35, "r²SCAN+rVV10": -2.4}, {"member": "Ta at 0.6 and 3.7 Å in ε-TaN(10-11)", "note": "At 0.6 Å the guest lies 1.8 Å off the site, beside or over the vacancy, rather than in it. The state at 0.6 Å isn't the lowest that was found. A structure with the guest over 2.4 Å from the site lies 1.09 eV lower, in rev-vdW-DF2 on the structures' mesh, and such structures weren't sought for themselves. The state at 0.9 Å isn't the lowest that was found. A structure with the guest over 2.4 Å from the site lies 2.41 eV lower, in rev-vdW-DF2 on the structures' mesh, and such structures weren't sought for themselves. The state at 3.7 Å isn't the lowest that was found. A structure with one of the film's atoms moved by over 1.5 Å lies 3.47 eV lower, in rev-vdW-DF2 on the structures' mesh, and such structures weren't sought for themselves.", "rev-vdW-DF2": -6.09, "RPBE": -6.22, "BEEF-vdW": -6.27, "r²SCAN+rVV10": -6.5}, {"member": "Ta at 0.8 and 4.2 Å in TaSi₂(10-12)", "note": "At 0.8 Å the guest lies 2.2 Å off the site, beside or over the vacancy, rather than in it. At 4.2 Å the guest lies 1.1 Å off the site, beside or over the vacancy, rather than in it. The state at 0.8 Å isn't the lowest that was found. A structure with the guest over 2.4 Å from the site lies 0.33 eV lower, in rev-vdW-DF2 on the structures' mesh, and such structures weren't sought for themselves. The state at 1.2 Å isn't the lowest that was found. A structure with the guest over 2.4 Å from the site lies 0.29 eV lower, in rev-vdW-DF2 on the structures' mesh, and such structures weren't sought for themselves. The state at 3.3 Å has one of the film's atoms 1.5 Å off its site, so its energy includes that rearrangement. The state at 3.3 Å isn't the lowest that was found. A structure with one of the film's atoms moved by over 1.5 Å lies 0.76 eV lower, in rev-vdW-DF2 on the structures' mesh, and such structures weren't sought for themselves.", "rev-vdW-DF2": -2.66, "RPBE": -2.92, "BEEF-vdW": -3.06, "r²SCAN+rVV10": -3.06}, {"member": "Ta at 1.3 and 4.0 Å in Al₃Ta(110)", "note": "At 1.3 Å the guest lies 1.1 Å off the site, beside or over the vacancy, rather than in it. At 4.0 Å the guest lies 1.0 Å off the site, beside or over the vacancy, rather than in it. The state at 1.3 Å isn't the lowest that was found.", "rev-vdW-DF2": 0.13, "r²SCAN+rVV10": 0.23}, {"member": "Ti at 0.0 and 4.5 Å in Ti(0001)", "note": "The clean slab is 0.02 eV lower with spin in rev-vdW-DF2, with a moment of 5.1 μB. Every method's energy includes that gain, and the structure wasn't relaxed with it. The state at 2.2 Å has a whole plane of the film shifted sideways by 0.3 Å, so its energy may depend on the slab's size.", "RPBE": -1.61, "BEEF-vdW": -1.61, "r²SCAN+rVV10": -1.69}, {"member": "Ti at 0.0 and 4.6 Å in C54-TiSi₂(131)", "note": "At 0.0 Å the guest lies 1.7 Å off the site, beside or over the vacancy, rather than in it. At 4.6 Å the guest lies 0.9 Å off the site, beside or over the vacancy, rather than in it. The state at 0.0 Å isn't the lowest that was found. A structure with the guest over 2.4 Å from the site lies 0.74 eV lower, in rev-vdW-DF2 on the structures' mesh, and such structures weren't sought for themselves. The state at 2.8 Å isn't the lowest that was found. A structure with one of the film's atoms moved by over 1.5 Å lies 0.50 eV lower, in rev-vdW-DF2 on the structures' mesh, and such structures weren't sought for themselves.", "rev-vdW-DF2": -2.95, "RPBE": -3.01, "BEEF-vdW": -3.16, "r²SCAN+rVV10": -3.17}, {"member": "Ti at 0.2 and 4.2 Å in TiN(100)", "note": "At 0.2 Å the guest lies 1.6 Å off the site, beside or over the vacancy, rather than in it. The state at 0.2 Å may be a magnet, as its test with spin gave no usable energy. The state at 0.2 Å isn't the lowest that was found. A structure with the guest over 2.4 Å from the site lies 1.29 eV lower, in rev-vdW-DF2 on the structures' mesh, and such structures weren't sought for themselves. The state at 2.2 Å may be a magnet, as its test with spin gave no usable energy. The state at 2.2 Å isn't the lowest that was found. A structure with the guest over 2.4 Å from the site lies 5.03 eV lower, in rev-vdW-DF2 on the structures' mesh, and such structures weren't sought for themselves.", "rev-vdW-DF2": -2.87, "RPBE": -2.91, "BEEF-vdW": -2.88, "r²SCAN+rVV10": -2.88}, {"member": "Ti at 0.2 and 5.1 Å in Ti₅Si₃(0001)", "note": "At 0.2 Å the guest lies 1.9 Å off the site, beside or over the vacancy, rather than in it. At 5.1 Å the guest lies 2.0 Å off the site, beside or over the vacancy, rather than in it. The state at 1.1 Å isn't the lowest that was found.", "RPBE": -1.31, "BEEF-vdW": -1.42}, {"member": "Ti at 1.0 and 4.5 Å in C49-TiSi₂(021)", "note": "At 1.0 Å the guest lies 2.0 Å off the site, beside or over the vacancy, rather than in it. At 4.5 Å the guest lies 1.2 Å off the site, beside or over the vacancy, rather than in it. The state at 1.0 Å isn't the lowest that was found. A structure with the guest over 2.4 Å from the site lies 0.41 eV lower, in rev-vdW-DF2 on the structures' mesh, and such structures weren't sought for themselves. The state at 1.3 Å isn't the lowest that was found. A structure with the guest over 2.4 Å from the site lies 0.73 eV lower, in rev-vdW-DF2 on the structures' mesh, and such structures weren't sought for themselves. The state at 4.5 Å isn't the lowest that was found. A structure with one of the film's atoms moved by over 1.5 Å lies 0.08 eV lower, in rev-vdW-DF2 on the structures' mesh, and such structures weren't sought for themselves.", "rev-vdW-DF2": -1.87, "RPBE": -2.04, "BEEF-vdW": -2.15, "r²SCAN+rVV10": -2.07}, {"member": "Ti at 1.0 and 4.7 Å in C54-TiSi₂(111)", "note": "At 1.0 Å the guest lies 2.1 Å off the site, beside or over the vacancy, rather than in it. At 4.7 Å the guest lies 0.9 Å off the site, beside or over the vacancy, rather than in it. The state at 1.0 Å isn't the lowest that was found. A structure with the guest over 2.4 Å from the site lies 0.23 eV lower, in rev-vdW-DF2 on the structures' mesh, and such structures weren't sought for themselves.", "rev-vdW-DF2": -2.31, "RPBE": -2.54, "BEEF-vdW": -2.64, "r²SCAN+rVV10": -2.69}, {"member": "Ti at 1.3 and 4.0 Å in Al₃Ti(110)", "note": "At 1.3 Å the guest lies 2.0 Å off the site, beside or over the vacancy, rather than in it. At 4.0 Å the guest lies 1.3 Å off the site, beside or over the vacancy, rather than in it. The state at 1.3 Å isn't the lowest that was found. A structure with the guest over 2.4 Å from the site lies 0.41 eV lower, in rev-vdW-DF2 on the structures' mesh, and such structures weren't sought for themselves.", "rev-vdW-DF2": -0.37, "RPBE": -0.46, "r²SCAN+rVV10": -0.47}, {"member": "Ti at 1.3 and 4.2 Å in γ-TiAl(110)", "rev-vdW-DF2": -0.42, "RPBE": -0.33}, {"member": "W at 0.0 and 4.4 Å in W(110)", "note": "At 0.0 Å the guest lies 1.7 Å off the site, beside or over the vacancy, rather than in it. The state at 0.0 Å isn't the lowest that was found. A structure with the guest over 2.4 Å from the site lies 0.05 eV lower, in rev-vdW-DF2 on the structures' mesh, and such structures weren't sought for themselves.", "rev-vdW-DF2": -3.66, "RPBE": -3.89, "BEEF-vdW": -3.95, "r²SCAN+rVV10": -4.25}, {"member": "W at 0.0 and 4.6 Å in W(100)", "note": "At 0.0 Å the guest lies 1.5 Å off the site, beside or over the vacancy, rather than in it. The state at 0.0 Å isn't the lowest that was found.", "rev-vdW-DF2": -4.67, "RPBE": -4.8, "BEEF-vdW": -4.87, "r²SCAN+rVV10": -5.19}, {"member": "W at 1.2 and 5.1 Å in tetragonal WSi₂(112)", "note": "At 1.2 Å the guest lies 1.2 Å off the site, beside or over the vacancy, rather than in it. At 5.1 Å the guest lies 0.9 Å off the site, beside or over the vacancy, rather than in it. The state at 1.2 Å isn't the lowest that was found. A structure with the guest over 2.4 Å from the site lies 1.02 eV lower, in rev-vdW-DF2 on the structures' mesh, and such structures weren't sought for themselves.", "rev-vdW-DF2": -1.93, "RPBE": -1.92, "BEEF-vdW": -2.03, "r²SCAN+rVV10": -2.14}, {"member": "Zr at 1.1 and 4.6 Å in ZrSi₂(021)", "note": "At 1.1 Å the guest lies 2.3 Å off the site, beside or over the vacancy, rather than in it. At 4.6 Å the guest lies 1.0 Å off the site, beside or over the vacancy, rather than in it. The state at 1.1 Å isn't the lowest that was found. A structure with the guest over 2.4 Å from the site lies 0.23 eV lower, in rev-vdW-DF2 on the structures' mesh, and such structures weren't sought for themselves.", "rev-vdW-DF2": -1.5, "RPBE": -1.59, "BEEF-vdW": -1.67, "r²SCAN+rVV10": -1.61}]}]}